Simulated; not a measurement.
{"formula": "Pd5Pt5Al2", "space_group": "C2/m", "property": "orbital make-up of the electronic states", "method": {"name": "r²SCAN, with Löwdin's projections of the states", "program": "our DFT code", "known_error": "In our tests on 61 crystals, our DFT code and VASP agreed within 0.05 eV on a centre and 1 point on a share nine times in ten, but another choice of orbitals often changes a share by 10 to 60% of itself, and typically moves a centre by 0.1 eV, or by 0.3 for an early metal's d and 0.7 for a metal's p."}, "notes": ["Our DFT code projects the states on free atoms' orbitals, made orthogonal by Löwdin's method, and our own script averages over energy, so counts and shares are approximate.", "A shell's centre is the mean energy of the middle 80% of its filled states, over all its element's atoms, and its marks are the means around their 10% and 90% points. Its count includes its share of the bonds, so a formally empty shell has one too.", "Energies are from the Fermi level, and states are counted down to −12 eV, or −17 for Al 3p. A shell may have gaps between its marks, so its centre is a mean and needn't be a level. Weight in a distant band can pull a mark far out, and the centre too.", "Densities of states are of both spins, and are converged to about 5%, except beside narrow peaks and in dips. Those at the Fermi level are averaged over about 0.1 eV, so beside a steep edge they take in its tail.", "The rest of the states lies in shells that aren't named, such as most elements' outer s, or in no orbital, as between the atoms. Most metals' empty p shells aren't projected on, so their neighbours' counts and shares take in part of that weight.", "These states are calculated without spin–orbit coupling, which would split Pt 5d."], "values": {"filled_shells": {"Pd 4d": {"electrons_per_atom": 9.3, "centre_eV": -2.9, "lower_mark_eV": -5.3, "upper_mark_eV": -0.7}, "Pt 5d": {"electrons_per_atom": 9.0, "centre_eV": -3.15, "lower_mark_eV": -5.5, "upper_mark_eV": -0.7}, "Al 3p": {"electrons_per_atom": 2.1, "centre_eV": -4.6, "lower_mark_eV": -7.6, "upper_mark_eV": -1.3}}, "states_at_the_fermi_level_per_eV_per_atom": 0.7, "mean_states_per_eV_per_atom_in_ranges_from_the_fermi_level": {"−1.5 to 0 eV": 1.25, "−0.3 to 0 eV": 1.01, "0 to 0.3 eV": 0.55, "0 to 1.5 eV": 0.37}, "shares_at_the_fermi_level_percent": {"Pt 5d": 47, "Pd 4d": 41, "Al 3p": 3, "the rest": 9}, "states_at_the_fermi_level_per_eV_per_atom_of_its_element": {"Pd 4d": 0.69, "Pt 5d": 0.79, "Al 3p": 0.13}}, "structure": {"cell": {"a": 11.896, "b": 3.914, "c": 8.596, "beta": 117.62}, "sites": [["Pd", "2a", 0, 0, 0], ["Pd", "4i", 0.0816, 0, 0.7467], ["Pd", "4i", 0.2521, 0, 0.2624], ["Pt", "2d", 0, 0.5, 0.5], ["Pt", "4i", 0.3348, 0, 0.0005], ["Pt", "4i", 0.4003, 0, 0.7245], ["Al", "4i", 0.1566, 0, 0.4997]], "relaxed_in": "r²SCAN", "starting_structure": "a calculated one from the Alexandria database"}, "ground_state": {"method": "r²SCAN", "program": "our DFT code", "energy_above_hull_meV_per_atom": 27, "magnetic_order": "none"}, "notes_on_the_results": {"notes": ["Within 1.5 eV of the Fermi level the density of states, per eV and atom and averaged over about 0.1 eV, is highest (1.57) at −1.45 eV. Within 1.5 eV of the Fermi level it is lowest (0.28) at +1.40 eV."]}, "run_times": {"this_property": ["Our DFT code, r²SCAN single point with density of states (12 atoms, 10×10×10 k-mesh, 19×19×19 k-mesh for the density of states): 3.0 min on 16 vCPUs (AMD EPYC)."]}}